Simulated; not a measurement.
{"formula": "HfS2", "space_group": "P6_3/mmc", "property": "one free layer's structure and bands, and the energy to peel it off the crystal", "method": {"name": "r²SCAN+rVV10, with HSE06 for the gap that is marked so", "program": "dft", "known_error": "In our tests its exfoliation energies lay within the wide scatter of measurements for three crystals and 35% under the one measurement for a fourth, the gaps of 11 monolayers were on average a fifth narrower than tunnelling spectra give on a substrate (which itself narrows them), and the ionisation energies of three dichalcogenides were within 0.15 eV of the usual values on a substrate, so that with the narrow gaps their affinities came out 0.4 to 0.6 eV too large, while wide-gap BN's ionisation energy was 1.5 eV too small. Those tests were all without HSE06."}, "notes": ["The layer's other figures leave out spin–orbit coupling.", "The shortest contact between the crystal's layers is S–S.", "The layer was relaxed with about 14 Å of vacuum between its images, keeping its symmetry, and wasn't tested for distortions or unstable vibrations. Its cell is converged to about 0.3% by its stress, with any steps made between relaxations in fixed cells.", "The space group and the ground state are the bulk crystal's, as are the sizes of the errors in the later notes, though their warnings about the method hold for the layer too.", "The remaining notes are on the crystal's structure and ground state.", "The gap in r²SCAN+rVV10 is typically 20 to 30% too narrow, by our tests."], "caution": "Some of these results are doubtful; see the notes after them.", "structure": {"free_layer": {"layer_group_in_its_standard_setting": "p-3m1", "cell": {"a": 3.63, "b": 3.63, "gamma": 120.0}, "columns": ["element", "x", "y", "height_Å"], "atoms": [["Hf", 0.0, 0.0, 0.0], ["S", 0.3333, 0.6667, -1.438], ["S", 0.6667, 0.3333, 1.438]], "relaxed_in": "r²SCAN+rVV10"}, "bulk_crystal": {"cell": {"a": 3.63, "c": 12.9}, "sites": [["Hf", "2a", 0, 0, 0], ["S", "4f", "1/3", "2/3", 0.1114]], "relaxed_in": "r²SCAN+rVV10", "starting_structure": "a calculated one from the Alexandria database"}}, "values": {"exfoliation_energy_meV_per_Å2": 11.2, "exfoliation_energy_meV_per_atom": 43, "exfoliation_energy_from_a_better_stacking_meV_per_Å2": 16.9, "layer_band_gap_eV": 1.62, "layer_gap_is_direct": false, "layer_least_direct_gap_eV": 2.4, "layer_valence_top_at": "Γ", "layer_conduction_bottom_at": "M", "layer_band_gap_hse06_eV": 2.12, "layer_band_gap_with_spin_orbit_eV": 1.55, "layer_ionisation_energy_eV": 6.7, "layer_electron_affinity_eV": 5.08, "layer_magnetic_order": "none", "layer_thickness_between_outermost_nuclei_Å": 2.88, "layer_strain_when_freed_percent": 0.0, "layer_spacing_in_the_crystal_Å": 6.45, "shortest_contact_between_layers_Å": 3.58}, "ground_state": {"method": "r²SCAN+rVV10", "program": "dft", "energy_above_hull_meV_per_atom": 26, "magnetic_order": "none"}, "notes_on_the_results": {"notes": ["By an estimate from runs of rigid layers, the crystal would gain 5.7 meV/Å² by sliding its layers to another stacking.", "Where the edges lie is less sure than the gap, since other valleys may come close.", "In HSE06, by the DFT code, at the same positions and without spin–orbit coupling, the layer's gap is 2.12 eV, indirect by 0.90 eV. The crystal's gap in HSE06 is 1.88 eV.", "In the DFT code's r²SCAN+rVV10, the layer's gap is 1.55 eV with spin–orbit coupling and 1.62 eV without.", "The remaining notes are on the crystal's structure and ground state.", "The crystal lies 26 meV per atom above another structure of this formula, in space group P-3m1."]}, "run_times": {"this_property": ["r²SCAN+rVV10 single point, 21 runs: from 4 s (3 atoms, 36 k-points, cell with vacuum) to 26 s (6 atoms, 147 k-points) on 4 vCPUs, summing to 4.7 min.", "r²SCAN+rVV10 relaxation in a fixed cell, 2 runs (3 atoms, 49 k-points, cell with vacuum): 9 s (3 steps) and 10 s (4 steps) on 4 vCPUs (Intel Xeon).", "r²SCAN+rVV10 single point with band energies, 4 runs (3 atoms, 49 k-points, cell with vacuum): from 5 s (bands at 8 k-points) to 14 s (bands at 39 k-points) on 4 vCPUs, summing to 33 s.", "HSE06 single point with band energies, 2 runs: 14 s (3 atoms, 98 k-points, bands at 4 k-points, cell with vacuum) and 21 s (6 atoms, 192 k-points, bands at 1 k-point) on 16 vCPUs (AMD EPYC).", "r²SCAN+rVV10+SOC single point with band energies (3 atoms, 36 k-points, bands at 10 k-points, cell with vacuum): 9 s on 4 vCPUs (AMD EPYC).", "Together these used 32 vCPU-minutes."]}}